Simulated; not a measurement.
{"formula": "La12Co6Ag", "space_group": "Im-3", "property": "Bader charges", "method": {"name": "r²SCAN, with Bader's analysis of the density", "program": "our DFT code", "known_error": "In our tests on over 100 crystals, our DFT code's and VASP's mean charges of an element differed by 0.01 e in the median, and by about 0.3 e at most, in perchlorates, where our DFT code's match a calculation with all the electrons."}, "notes": ["A Bader charge is not an oxidation state: in a salt it's usually smaller, and in an alloy it also counts how the atoms share the space.", "Our own script averages the atoms' charges, and gives any maximum of the density on a bond between two like atoms of a non-metal or metalloid to those atoms.", "Electrons between the atoms, as in an electride, count as an atom's unless the density has a maximum there.", "The remaining notes are on the crystal's structure and ground state.", "r²SCAN puts the magnetic metals Cr, Fe and Co too low in energy beside many of their compounds, so one that has been made can seem unstable, most of all where that element is among its competing phases.", "r²SCAN can give a metal moments that are too large, or that the real one lacks, and can choose the wrong order."], "caution": "The crystal's structure or ground state is in some doubt; see the notes after the results.", "values": {"mean_charges_e": {"La": 0.83, "Co": -1.32, "Ag": -1.5}, "mean_basin_volumes_Å3": {"La": 28.6, "Co": 22.3, "Ag": 41.2}, "electrons_outside_the_atoms_per_formula_unit": 0.59}, "structure": {"cell": {"a": 10.163}, "sites": [["La", "24g", 0, 0.193, 0.31], ["Co", "12e", 0.1115, 0, 0.5], ["Ag", "2a", 0, 0, 0]], "relaxed_in": "r²SCAN", "starting_structure": "a calculated one from the Alexandria database"}, "ground_state": {"method": "r²SCAN", "program": "our DFT code", "energy_above_hull_meV_per_atom": 61, "magnetic_order": "ferrimagnetic"}, "notes_on_the_results": {"notes": ["The density has maxima away from the nuclei, whose 0.59 electrons per formula unit belong to no atom.", "The remaining notes are on the crystal's structure and ground state.", "A non-collinear magnetic order, of which none was calculated, is likely to be lower.", "In its magnetic order, a distortion strains the crystal by up to 0.3% and shifts atoms by up to 0.01 Å, which is averaged out in the structure that is given."]}, "run_times": {"this_property": ["Our DFT code, r²SCAN single point with Bader charges (19 atoms, 6×6×6 k-mesh, spin-polarised): 2.6 min on 16 vCPUs (AMD EPYC)."]}}